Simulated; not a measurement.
{"formula": "Cs2RbRuO4", "space_group": "C2", "property": "effective masses", "method": {"name": "r²SCAN without spin–orbit coupling or phonons, as the bare bands' conductivity masses, averaged over each edge's carriers at 300 K", "program": "The DFT code and BoltzTraP2 26.3.1"}, "notes": ["A carrier's mass is the harmonic mean over directions.", "The distance to the next band is the least at one k-point, among the states within 0.1 eV of the edge.", "The moments are held in their order, which a real crystal may have lost at 300 K. Another order, even of nearly the same energy, can halve or double a heavy mass.", "The remaining notes are on the crystal's structure and ground state.", "r²SCAN can choose the wrong magnetic order, or give one to a crystal that really has none."], "caution": "Some of these results are doubtful; see the notes after them.", "values": {"electron_mass_mₑ": 6.1, "electron_masses_by_direction_mₑ": {"at 3° from the normal to the ab plane": 3.7, "along b": 7.7, "at 3° from a": 11}, "electron_density_of_states_mass_mₑ": 6.8, "effective_density_of_conduction_states_at_300_K_per_cm3": 4.5e+20, "distance_to_the_next_conduction_band_of_its_spin_eV": 0.02, "hole_mass_mₑ": 14, "hole_masses_by_direction_mₑ": {"along a": 6.3, "normal to the ab plane": 27, "along b": 42}, "hole_density_of_states_mass_mₑ": 13, "effective_density_of_valence_states_at_300_K_per_cm3": 1.2e+21, "distance_to_the_next_valence_band_of_its_spin_eV": 0.13}, "structure": {"cell": {"a": 9.046, "b": 7.644, "c": 6.973, "beta": 130.34}, "sites": [["Cs", "2a", 0, 0, 0], ["Cs", "2b", 0, 0.7244, 0.5], ["Rb", "2a", 0, 0.5018, 0], ["Ru", "2b", 0, 0.2119, 0.5], ["O", "4c", 0.1454, 0.3101, 0.8132], ["O", "4c", 0.185, 0.096, 0.5179]], "relaxed_in": "r²SCAN", "starting_structure": "a calculated one from the Alexandria database"}, "ground_state": {"method": "r²SCAN", "program": "dft", "energy_above_hull_meV_per_atom": 39, "magnetic_order": "antiferromagnetic"}, "notes_on_the_results": {"notes": ["The gap of these bands, 0.92 eV, is well under HSE06's, 2.23, so their edges may be other states than the real ones, or have other shapes.", "The magnetic cell is twice as large as the crystal's primitive cell. That folds the bands, so the next band can be the same one, brought from another wavevector.", "The remaining notes are on the crystal's structure and ground state.", "The crystal's relaxation began in space group I-4 with 8 atoms in the primitive cell, and didn't keep that symmetry.", "Without a U, the gap in r²SCAN of a compound with moments on an open d shell can be several times too narrow.", "The ground state leaves out spin–orbit coupling, which is strong on Ru, and can change or remove the moments, and with them the order and any gap."], "on_the_method": {"known_error": "We have no test on magnets or on bands as narrow as its electrons' and holes', whose masses depend strongly on the functional, and whose real carriers often hop as small polarons."}}, "run_times": {"this_property": ["r²SCAN single point with band energies, 6 runs (16 atoms, 100 k-points, spin-polarised): from 13 s (bands at 43 k-points) to 2.9 min (bands at 320 k-points) on 16 vCPUs, summing to 6.3 min.", "BoltzTraP2, band interpolation and Boltzmann transport (16 atoms, 14 bands, 365 irreducible k-points): 9 s on 4 vCPUs (AMD EPYC).", "Together these used 1.7 vCPU-hours."]}}